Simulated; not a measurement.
{"formula": "K2TlGeBr5", "space_group": "Cmc2_1", "property": "relaxed structure and formation energy", "method": {"name": "r²SCAN+rVV10", "program": "our DFT code"}, "notes": ["A learned potential took the relaxation's first steps, and DFT finished it. No distortion of lower symmetry was looked for, except any that an order of spins or orbitals brings, so the crystal may be unstable against one.", "The values with spin–orbit coupling rest on a further run, with no atom moved. All the others leave it out. In our tests on six compounds, our DFT code and VASP differed by 0.01 eV per atom on average in the coupling's effect on the formation energy.", "The hull is built from a list of measured and predicted phases of these elements, in the same method. Most of those were relaxed by a learned potential and then loosely by DFT, which in a few left the potential's cell as it was.", "Without spin–orbit coupling, which lowers free atoms of Tl, Pb, Bi and Po, the cohesive energy is too high.", "A label such as K1 counts that element's sites, in the structure's order.", "The formation energy is relative to bcc K, hcp Tl, diamond Ge and solid Br₂.", "Our list of phases has no other structure of this formula, so none was compared.", "Without spin–orbit coupling, the gap in r²SCAN+rVV10 of a halide of Tl or Pb is typically about 10% too narrow."], "caution": "Some of these results are doubtful; see the notes after them.", "structure": {"cell": {"a": 5.309, "b": 18.611, "c": 11.788}, "sites": [["K", "4a", 0, 0.1024, 0], ["K", "4a", 0, 0.1503, 0.3618], ["Tl", "4a", 0, 0.2056, 0.6687], ["Ge", "4a", 0, 0.4763, 0.253], ["Br", "4a", 0, 0.0185, 0.7283], ["Br", "4a", 0, 0.276, 1.002], ["Br", "4a", 0, 0.3406, 0.3329], ["Br", "4a", 0, 0.3702, 0.6827], ["Br", "4a", 0, 0.4776, 0.9525]], "relaxed_in": "r²SCAN+rVV10", "before_relaxation": {"source": "a calculated one from the Alexandria database", "space_group": "Cmc2_1", "cell": {"a": 4.802, "b": 19.976, "c": 13.688}, "sites": [["K", "4a", 0, 0.108, 0], ["K", "4a", 0, 0.1375, 0.3696], ["Tl", "4a", 0, 0.2171, 0.6546], ["Ge", "4a", 0, 0.4702, 0.2374], ["Br", "4a", 0, 0.0463, 0.637], ["Br", "4a", 0, 0.2773, 0.9927], ["Br", "4a", 0, 0.3469, 0.3125], ["Br", "4a", 0, 0.38, 0.6811], ["Br", "4a", 0, 0.4849, 0.9184]]}}, "values": {"formation_energy_eV_per_atom": -1.254, "energy_above_hull_meV_per_atom": 51, "cohesive_energy_eV_per_atom": 2.99, "band_gap_eV": 1.88, "gap_is_direct": true, "least_direct_gap_eV": 1.88, "density_g_per_cm3": 4.3, "volume_Å3_per_atom": 32.35, "magnetic_order": "none", "formation_energy_with_spin_orbit_eV_per_atom": -1.233, "band_gap_with_spin_orbit_eV": 1.83, "least_direct_gap_with_spin_orbit_eV": 1.83, "dimensions_of_bonding": 3, "is_polar": true, "nearest_neighbours_Å": {"Ge–Br": 2.5, "Tl–Br": 3.07, "K–Br": 3.23}, "neighbours": {"K1": "9 Br at 3.23 to 3.57 Å", "K2": "8 Br at 3.41 to 3.72 Å and 1 Tl at 3.76 Å", "Tl": "6 Br at 3.07 to 3.55 Å and 1 K at 3.76 Å [1 more Br at 4.14 Å]", "Ge": "5 Br at 2.50 to 2.98 Å [1 more Br at 3.54 Å]", "Br1": "2 Ge at 2.67 Å (167° apart), 3 K (2 at 3.51 and 1 at 3.56 Å) and 1 Tl at 3.55 Å", "Br2": "3 K (1 at 3.23 and 2 at 3.41 Å) and 2 Tl at 3.32 Å", "Br3": "1 Ge at 2.69 Å, 2 Tl at 3.40 Å and 3 K (2 at 3.47 and 1 at 3.56 Å)", "Br4": "1 Ge at 2.98 Å, 1 Tl at 3.07 Å and 4 K (2 at 3.41 and 2 at 3.46 Å)", "Br5": "1 Ge at 2.50 Å and 4 K (2 at 3.57 and 2 at 3.72 Å)"}, "lowest_mixture_of_other_formulas": [{"formula": "K3Ge2Br7", "space_group": "P2_1/c", "share_of_atoms": 0.667, "formation_energy_eV_per_atom": -1.308, "structure_is_by_analogy": true}, {"formula": "TlBr", "space_group": "Pm-3m", "share_of_atoms": 0.222, "formation_energy_eV_per_atom": -0.954, "structure_is_from": "the Materials Project"}, {"formula": "KBr", "space_group": "Fm-3m", "share_of_atoms": 0.111, "formation_energy_eV_per_atom": -1.979, "structure_is_from": "the Materials Project"}], "energy_above_that_mixture_meV_per_atom": 51}, "notes_on_the_results": {"notes": ["The crystal's relaxation moved far from the starting structure.", "Through its 6 Br, Tl shares edges with 2 Tl and 2 Ge, and a corner with 1 Ge. Through its 5 Br, Ge shares edges with 2 Tl, and corners with 1 Tl and 2 Ge (Ge–Br–Ge 167°). That count leaves out K.", "No moments survive from a start with parallel spins.", "The band gap is direct, at a point near k = (0.5, 0, 0). Here k is in the reciprocal axes of the conventional cell."], "on_the_method": {"known_error": "On compounds with a large volume per atom in our tests, it missed measured formation enthalpies by 0.06 eV per atom and volumes by 1.7% on average. Its competing phases and elements may have used any of our builds. Put on one zero, their energies agreed within 0.13 meV per atom in nine of ten, but about one magnetic run in fifty ended in another state."}}, "run_times": {"relaxation_and_ground_state": ["The learned potential PET-MAD, first guess at the structure, which DFT may not use (18 atoms): 15 s on 4 vCPUs (Intel Xeon).", "Our DFT code, r²SCAN+rVV10 single point, 2 runs (18 atoms): 19 s (12 k-points) and 43 s (20 k-points, spin-polarised) on 4 vCPUs (Intel Xeon).", "Our DFT code, r²SCAN+rVV10 single point (18 atoms, 80 k-points): 44 s on 16 vCPUs (Intel Xeon).", "Our DFT code, r²SCAN+rVV10 relaxation, 2 runs (18 atoms, 20 k-points): 9 s (2 steps) and 32 s (14 steps) on 16 vCPUs (Intel Xeon).", "Our DFT code, r²SCAN+rVV10 single point with band energies, 2 runs (18 atoms, 20 k-points): 20 s (bands at 23 k-points) and 25 s (bands at 49 k-points) on 16 vCPUs (Intel Xeon).", "Our DFT code, r²SCAN+rVV10 single point with band energies (18 atoms, 20 k-points, bands at 9 k-points): 31 s on 4 vCPUs (Intel Xeon).", "Our DFT code, r²SCAN+rVV10+SOC single point with band energies (18 atoms, 12 k-points, bands at 12 k-points): 29 s on 16 vCPUs (Intel Xeon).", "Together these used 50 vCPU-minutes."]}}